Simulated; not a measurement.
{"material": "amorphous SiO₂/largely crystalline HfO₂ with an oxide layer of 75% Bi and 25% La", "family": "dipole layers between amorphous silica and largely crystalline hafnia", "design": {"dopant": "La", "codopant": "Bi", "share": 75}, "added_cations_1e14_per_cm2": {"Bi": 5.44, "La": 1.81}, "method": "Learned potentials made this structure. NEP89 quenched the two films, and PET-MAD relaxed them, and then, with every mass set to 25 u, melted the middle of the stack at 5000 K, held it at 3200 K for 4.5 ps, cooled it to 1400 K in 9 ps and then to 100 K, and relaxed it. r²SCAN at 500 eV (PAW, Γ point, dipole correction) then relaxed it for up to 12 steps, towards 0.12 eV/Å. Atoms tagged 0 stayed where the potentials put them, and those tagged 2 moved as one body. The undoped stacks' and crystalline oxides' values were calculated beforehand in the DFT code, with the same PAW files. A threshold shift is the vacuum step of a blank, which is the same stack with a layer of HfO₂, less this stack's.", "check_against_measurements": "This method missed its check: for six elements, differences between mean shifts were 0.32 V off, where 0.25 was allowed and predicting no change gives 0.44. That supports a large change's direction, and not its size. The other quantities are unchecked. No measured shift was compared for Bi.", "limits": "There is no silicon channel, gate metal or fixed charge, and the layer was put at the interface by hand. The potentials have no explicit long-range electrostatics. PET-MAD's energies favour large dipoles more than r²SCAN's do, so it probably exaggerates differences between layers. The slab's free faces can set its gap. The melt's height is fixed by an assumed volume for each oxide, which the added thickness mostly repeats.", "note": "This is one small glass. Its step scatters from glass to glass by 0.6 to 1.2 V, depending on the layer, so only the mean of many is a prediction. A state's shares are as the DFT code divides it among the atoms, and another division would give other shares.", "zero_of_the_shifts": "The blank only adds HfO₂ to HfO₂, which should shift nothing, yet its vacuum step lies 0.26 ± 0.05 V from that of the stack with no layer, for an unknown cause. So the zero of these shifts is unsure by about that much, and those from the blank were mostly more negative than the measured ones.", "threshold_shift_of_all_cells_V": {"mean": -0.705, "standard_error": 0.06, "cells": 126, "mean_from_the_stack_with_no_layer": -0.448}, "r2SCAN": {"vacuum_step_hafnia_less_silica_eV": -0.624, "slab_gap_eV": 4.157, "highest_filled_state_shares": {"Si": 0.0, "O": 0.93, "Hf": 0.04, "Bi": 0.02, "La": 0.0}, "lowest_empty_state_shares": {"Si": 0.01, "O": 0.47, "Hf": 0.32, "Bi": 0.19, "La": 0.02}, "threshold_shift_V": -1.681, "largest_force_left_eV_per_angstrom": 0.115, "dopants": {"Bi": {"effective_coordination_number": 4.48, "oxygen_bond_angstrom": 2.255, "share_of_its_oxygens_on_Si": 0.48, "share_of_its_oxygens_on_Hf": 0.59}, "La": {"effective_coordination_number": 5.3, "oxygen_bond_angstrom": 2.448, "share_of_its_oxygens_on_Si": 0.92, "share_of_its_oxygens_on_Hf": 0.17}}, "Si_O_Si_bridges": 38, "oxygens_on_one_Si": 20, "O_O_bonds": 0}, "structure_from_the_learned_potentials": {"cell_angstrom": [10.5, 10.5, 30.0], "elements": "Si O Si Si Si O O Si O O Si O O O O O Si O Si O O O O Si O Si Si O O O O Si O O O Si Si Si O O O Si Si Si Si O Si O O O O O O Si O O Si O O O O O O O O O Si O O Si O O Hf Hf O O O O Hf O Hf O O O O O O O Hf O O O O Hf Hf O O O Hf Hf O O Hf Hf O O O Hf O O O O O O O Hf Hf O Hf O O O O O O O O Hf O Hf O Hf Hf O O Hf O Hf O Hf O Hf Hf O Bi Bi O O La O O Bi O O O Bi La O Bi Bi O O O O", "tags": "00010100000110000111010101100011010000111011011010101100001101001110101121222121112211121121222212212221221122112221221111221112121121122122111111111111111111111111", "positions_angstrom": [[4.517, 4.554, 6.413], [3.075, 4.313, 7.107], [4.161, 9.939, 6.43], [10.42, 7.276, 17.006], [8.043, 7.101, 6.496], [4.107, 0.649, 10.477], [4.951, 3.144, 5.757], [3.866, 0.668, 8.911], [1.1, 3.578, 8.773], [8.564, 9.489, 8.862], [5.426, 1.963, 6.774], [9.988, 0.44, 10.619], [7.561, 1.388, 16.867], [9.339, 2.092, 8.502], [1.422, 2.11, 6.666], [8.844, 5.83, 5.9], [1.598, 0.598, 7.247], [5.37, 8.063, 14.141], [3.917, 8.399, 13.395], [7.987, 9.394, 11.398], [9.036, 8.365, 6.558], [3.901, 2.027, 13.04], [6.899, 2.22, 7.339], [9.282, 6.697, 14.146], [2.257, 0.732, 8.725], [4.78, 0.844, 13.603], [9.234, 9.477, 10.383], [7.51, 6.721, 7.994], [4.508, 1.939, 8.128], [8.569, 0.456, 6.605], [3.662, 5.196, 11.555], [0.665, 7.879, 11.878], [5.689, 4.797, 7.52], [1.567, 3.695, 12.162], [2.621, 10.382, 6.211], [6.006, 6.187, 8.292], [9.541, 4.578, 6.615], [8.461, 1.982, 7.12], [6.147, 0.322, 12.864], [5.584, 6.203, 9.926], [10.242, 8.222, 10.559], [9.264, 9.726, 7.395], [2.229, 5.172, 12.34], [4.862, 6.278, 11.424], [1.624, 3.633, 7.22], [1.507, 9.214, 12.187], [9.143, 0.89, 17.074], [5.227, 0.574, 5.959], [2.746, 7.944, 14.389], [0.638, 4.596, 6.356], [10.371, 1.692, 12.801], [5.017, 7.252, 7.572], [0.87, 8.606, 16.899], [6.236, 6.657, 14.066], [9.304, 4.631, 8.249], [4.519, 5.859, 5.422], [5.155, 7.275, 5.945], [0.322, 10.137, 7.439], [6.092, 5.893, 15.488], [5.882, 5.91, 12.663], [6.736, 7.377, 5.561], [9.36, 10.403, 15.784], [4.384, 8.617, 5.524], [4.37, 9.854, 8.07], [10.156, 7.658, 13.168], [9.864, 3.214, 10.7], [9.473, 1.797, 11.467], [8.979, 3.137, 6.098], [2.132, 5.231, 13.997], [10.008, 3.449, 9.134], [3.808, 10.028, 13.302], [9.484, 7.294, 15.66], [3.802, 2.952, 23.057], [2.172, 6.459, 20.411], [9.046, 1.541, 22.572], [3.804, 1.58, 24.532], [2.055, 4.07, 22.755], [5.49, 7.552, 18.642], [0.304, 2.955, 23.053], [7.267, 2.671, 21.018], [5.662, 1.205, 20.587], [0.402, 2.681, 20.819], [5.551, 1.541, 22.571], [3.8, 6.84, 24.503], [9.314, 0.103, 18.531], [0.051, 8.045, 20.874], [9.663, 7.632, 18.44], [2.057, 9.327, 22.743], [5.603, 6.611, 20.468], [5.765, 2.471, 18.959], [7.303, 4.4, 24.576], [4.4, 3.587, 17.041], [3.799, 4.398, 24.578], [0.306, 8.21, 23.024], [5.551, 5.548, 24.141], [9.051, 4.067, 22.761], [7.427, 5.349, 20.833], [3.809, 9.636, 24.562], [9.056, 0.285, 24.149], [0.335, 9.26, 19.169], [5.551, 4.068, 22.766], [0.305, 4.4, 24.57], [7.306, 8.206, 23.028], [3.967, 3.907, 19.234], [0.302, 6.84, 24.495], [5.548, 6.795, 22.549], [3.823, 2.658, 20.904], [8.976, 6.731, 20.356], [5.56, 9.324, 22.746], [2.055, 6.8, 22.545], [1.774, 0.156, 18.624], [8.154, 5.61, 18.341], [7.3, 1.582, 24.533], [0.307, 9.638, 24.562], [0.305, 1.581, 24.523], [9.014, 1.285, 20.413], [3.807, 8.207, 23.025], [7.3, 6.84, 24.504], [7.302, 3.986, 19.425], [3.896, 5.347, 20.734], [0.264, 5.538, 20.255], [4.195, 7.724, 11.893], [9.047, 6.796, 22.546], [7.309, 9.637, 24.567], [7.322, 7.853, 20.846], [1.997, 7.999, 19.164], [0.267, 0.156, 20.68], [2.054, 5.548, 24.134], [2.53, 5.239, 18.664], [7.3, 2.954, 23.059], [7.301, 0.205, 20.384], [6.68, 6.654, 17.312], [9.052, 5.548, 24.136], [3.928, 7.892, 20.838], [2.006, 0.663, 15.248], [5.558, 0.286, 24.15], [2.059, 1.544, 22.57], [5.481, 1.946, 16.905], [9.055, 9.325, 22.744], [2.058, 0.286, 24.148], [3.914, 0.168, 20.346], [1.991, 1.362, 20.439], [2.043, 1.563, 16.997], [5.645, 5.097, 18.867], [0.353, 4.008, 18.676], [2.782, 5.324, 16.261], [1.858, 3.467, 16.195], [7.753, 7.224, 13.871], [7.359, 9.758, 14.914], [8.885, 2.815, 19.046], [4.009, 0.828, 17.422], [6.587, 0.414, 10.85], [1.41, 6.449, 11.693], [5.396, 0.984, 15.098], [2.259, 2.663, 18.856], [1.006, 9.381, 14.808], [2.186, 1.047, 11.878], [7.056, 8.374, 16.581], [3.795, 9.182, 18.797], [0.502, 3.559, 14.12], [10.456, 1.878, 17.043], [7.885, 1.865, 11.586], [0.668, 5.85, 16.933], [9.51, 5.14, 13.966]]}, "structure_after_r2SCAN": {"cell_angstrom": [10.5, 10.5, 30.0], "elements": "Si O Si Si Si O O Si O O Si O O O O O Si O Si O O O O Si O Si Si O O O O Si O O O Si Si Si O O O Si Si Si Si O Si O O O O O O Si O O Si O O O O O O O O O Si O O Si O O Hf Hf O O O O Hf O Hf O O O O O O O Hf O O O O Hf Hf O O O Hf Hf O O Hf Hf O O O Hf O O O O O O O Hf Hf O Hf O O O O O O O O Hf O Hf O Hf Hf O O Hf O Hf O Hf O Hf Hf O Bi Bi O O La O O Bi O O O Bi La O Bi Bi O O O O", "tags": "00010100000110000111010101100011010000111011011010101100001101001110101121222121112211121121222212212221221122112221221111221112121121122122111111111111111111111111", "positions_angstrom": [[4.517, 4.554, 6.413], [3.075, 4.313, 7.107], [4.161, 9.939, 6.43], [10.705, 7.252, 16.692], [8.043, 7.101, 6.496], [4.192, 0.631, 10.45], [4.951, 3.144, 5.757], [3.866, 0.668, 8.911], [1.1, 3.578, 8.773], [8.564, 9.489, 8.862], [5.426, 1.963, 6.774], [10.102, 0.426, 10.542], [7.951, 1.477, 16.502], [9.339, 2.092, 8.502], [1.422, 2.11, 6.666], [8.844, 5.83, 5.9], [1.598, 0.598, 7.247], [5.587, 8.041, 13.956], [4.094, 8.346, 13.29], [8.148, 9.381, 11.385], [9.036, 8.365, 6.558], [4.064, 1.984, 12.916], [6.899, 2.22, 7.339], [9.457, 6.622, 13.908], [2.257, 0.732, 8.725], [4.953, 0.777, 13.399], [9.361, 9.456, 10.334], [7.51, 6.721, 7.994], [4.508, 1.939, 8.128], [8.569, 0.456, 6.605], [3.76, 5.086, 11.414], [0.844, 7.785, 11.644], [5.689, 4.797, 7.52], [1.662, 3.578, 12.023], [2.621, 10.382, 6.211], [6.006, 6.187, 8.292], [9.541, 4.578, 6.615], [8.461, 1.982, 7.12], [6.214, 0.176, 12.562], [5.672, 6.173, 9.899], [10.365, 8.197, 10.383], [9.264, 9.726, 7.395], [2.293, 5.077, 12.122], [4.936, 6.188, 11.369], [1.624, 3.633, 7.22], [1.722, 9.088, 11.959], [9.491, 0.901, 16.712], [5.227, 0.574, 5.959], [2.964, 7.877, 14.32], [0.638, 4.596, 6.356], [10.359, 1.642, 12.757], [5.017, 7.252, 7.572], [1.106, 8.615, 16.573], [6.453, 6.644, 13.886], [9.304, 4.631, 8.249], [4.519, 5.859, 5.422], [5.155, 7.275, 5.945], [0.322, 10.137, 7.439], [6.404, 5.905, 15.32], [5.962, 5.807, 12.586], [6.736, 7.377, 5.561], [9.662, 10.369, 15.449], [4.384, 8.617, 5.524], [4.37, 9.854, 8.07], [10.388, 7.563, 12.974], [9.872, 3.219, 10.695], [9.514, 1.76, 11.397], [8.979, 3.137, 6.098], [2.174, 5.262, 13.749], [10.008, 3.449, 9.134], [3.949, 9.967, 13.21], [9.629, 7.176, 15.45], [4.232, 2.969, 22.676], [2.588, 6.493, 20.033], [9.475, 1.558, 22.191], [4.234, 1.596, 24.151], [2.485, 4.087, 22.374], [5.931, 7.602, 18.332], [0.733, 2.972, 22.672], [7.668, 2.674, 20.637], [6.058, 1.225, 20.213], [0.838, 2.716, 20.425], [5.981, 1.558, 22.19], [4.23, 6.856, 24.122], [9.684, 0.119, 18.169], [0.478, 8.062, 20.501], [9.996, 7.646, 18.13], [2.487, 9.343, 22.362], [6.018, 6.607, 20.112], [6.159, 2.487, 18.585], [7.733, 4.417, 24.195], [4.794, 3.625, 16.674], [4.229, 4.414, 24.197], [0.736, 8.226, 22.643], [5.981, 5.565, 23.76], [9.481, 4.084, 22.38], [7.819, 5.333, 20.492], [4.238, 9.652, 24.181], [9.485, 0.302, 23.768], [0.716, 9.278, 18.804], [5.98, 4.084, 22.385], [0.735, 4.417, 24.189], [7.735, 8.223, 22.647], [4.368, 3.938, 18.838], [0.732, 6.856, 24.114], [5.978, 6.812, 22.168], [4.256, 2.683, 20.521], [9.378, 6.722, 20.015], [5.99, 9.341, 22.366], [2.485, 6.816, 22.164], [2.157, 0.162, 18.238], [8.598, 5.613, 18.039], [7.73, 1.598, 24.152], [0.737, 9.654, 24.181], [0.734, 1.598, 24.142], [9.392, 1.276, 20.048], [4.237, 8.224, 22.644], [7.73, 6.857, 24.123], [7.696, 3.998, 19.054], [4.308, 5.364, 20.355], [0.692, 5.558, 19.937], [4.283, 7.634, 11.804], [9.477, 6.813, 22.165], [7.739, 9.653, 24.186], [7.748, 7.856, 20.474], [2.396, 8.027, 18.769], [0.679, 0.187, 20.31], [2.484, 5.565, 23.753], [2.927, 5.277, 18.292], [7.73, 2.97, 22.678], [7.688, 0.209, 20.015], [7.15, 6.755, 17.015], [9.482, 5.564, 23.755], [4.329, 7.916, 20.452], [2.204, 0.683, 14.875], [5.988, 0.302, 23.77], [2.488, 1.56, 22.189], [5.864, 1.996, 16.548], [9.485, 9.342, 22.363], [2.488, 0.302, 23.767], [4.306, 0.179, 19.95], [2.426, 1.351, 20.059], [2.412, 1.576, 16.627], [6.067, 5.131, 18.488], [0.739, 3.983, 18.427], [3.085, 5.371, 15.889], [2.244, 3.463, 15.828], [7.956, 7.183, 13.568], [7.668, 9.782, 14.481], [9.288, 2.816, 18.701], [4.362, 0.892, 17.026], [6.694, 0.301, 10.598], [1.506, 6.325, 11.374], [5.763, 0.95, 14.791], [2.674, 2.668, 18.491], [1.208, 9.368, 14.541], [2.28, 1.019, 11.871], [7.334, 8.483, 16.22], [4.205, 9.181, 18.404], [0.616, 3.528, 14.033], [10.811, 1.871, 16.651], [7.916, 1.781, 11.398], [1.032, 5.888, 16.556], [9.61, 5.061, 13.728]]}, "run_times": ["melt and quench of 2 cells with the learned potential PET-MAD, 64 runs (164 atoms): 2,636 to 8,797 s each on 4 vCPUs (AMD EPYC, Intel Xeon).", "r²SCAN relaxation, 127 runs (164 atoms): 116 to 1,249 s each on 16 vCPUs (AMD EPYC, Intel Xeon).", "HSE06 single point, 4 runs (164 atoms): 659 to 1,110 s each on 16 vCPUs (Intel Xeon)."]}